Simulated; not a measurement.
{"material": "rock-salt MgO with 1 Zn for Mg in 16 formula units, stress-free", "wanted": "its permittivity, soft modes and gap, as a capacitor's dielectric", "series": ["rock-salt MgO with 1 M for Mg in 16 formula units, stress-free: M changes", "rock-salt MgO with n times 1 Zn for Mg, with its cations in a quasi-random order, stress-free: the share changes", "rock-salt MO with 1 Zn for M in 16 formula units, stress-free: M changes"], "method": "Plane-wave PAW DFT in VASP 6.6.1 (a patched build, r10), at 0 K and without spin, in a neutral periodic cell, Mg₁₅ZnO₁₆. It has a cutoff of 600 eV, mostly the GW potentials, a correction for Pulay stress, and 16 k-points, moved a quarter of a step off Γ. The learned potential PET-MAD searched for distortions from 34 shaken starts, and PBEsol relaxed its lowest minimum. Each functional relaxed the atoms and the lattice itself, and went on downhill wherever a vibration at Γ was unstable, alone or with a strain, whose stiffness was taken from the learned potential. So only distortions with this cell's period were tried. Force constants are by central differences: along all 93 directions in PBEsol, and along the soft and polar ones (6 in r²SCAN+rVV10 and 6 in the LDA) in the others, with PBEsol's between the rest. Optical permittivities and Born charges are by perturbation theory, which VASP doesn't have for meta-GGAs. So each permittivity that is labelled r²SCAN+rVV10 has that functional's structure and forces, but PBEsol's optical part and Born charges on that structure. For fields of 1 MV/cm, the atoms are relaxed at fixed strain under the field's forces on their zero-field Born charges, with the symmetry that the field leaves. Gaps are on a finer mesh through Γ. A hybrid's is for the r²SCAN+rVV10 structure, as PBEsol's gap there plus the hybrid's change from it on a coarse mesh. The dielectric-dependent hybrid is PBE0 with its share of exact exchange set to 1 over PBEsol's mean optical permittivity there. In r²SCAN+rVV10 the force on an atom of Zn has a numerical ripple as it crosses the real-space grid. That was measured by sliding the whole crystal rigidly, at one k-point, and taken off the force constants, though some of it remains in the structure and in the values in a field. ", "definitions": "Permittivities are relative and at fixed strain, for one domain with classical ions at 0 K, and have no part from moving walls, hopping defects or carriers. a, b and c are the conventional axes of the ideal rock-salt structure, as this cell deforms them. Where it shears them, values along a, b and c are along the three perpendicular directions that lie nearest to them. A mean is a third of the trace. A numerical range is for every force constant being 0.1 eV/Å² stiffer or softer, and a permittivity is given as over a value where a direction that carries a dipole is too flat to resolve. The permittivity between two fields is the change in electric displacement over the change in field, each applied to the relaxed cell. An axis's soft mode is the lowest transverse vibration that gives at least a tenth of the ions' permittivity along it, or else the one that gives most. Where several give about a tenth, a slight change in the forces can change which that is. A negative frequency is an imaginary one. A polar distortion is one that allows a polarisation which the ions on their ideal sites wouldn't, and may be only a dopant's off-centring. Shifts are from the nearest ideal sites, less the anions' mean shift. Their polarisation has no part from the electrons, and includes that of the atoms that move around a dopant or vacancy, which isn't ferroelectricity. Space groups hold within 0.012 Å, and coordinations are Hoppe's effective ones. A cell's framework is the bonds of the cations on Mg's sites, up to 1.3 times each one's mean length. The cell counts as its phase while it keeps most of the ideal framework's bonds, gains few others, and keeps roughly its shape, so it may be tilted, distorted, or rebuilt around a dopant.", "known_errors": ["Against measurements, where the first method is judged by marks that were set beforehand. In these checks alone, a cell with any polar distortion counts as having a 1/ε of 0, since none of the measured crystals is ferroelectric.", "1/ε of rock-salt oxides at room temperature, in r²SCAN+rVV10, PBEsol and the LDA: 4 values are off by a mean 20%, 32% and 29%, or with signs −18%, −32% and −27% (mark 20%). That passes.", "1/ε between undoped oxides or their axes, in r²SCAN+rVV10, PBEsol and the LDA: 20 changes are off by 23%, 24% and 26% of their mean size (mark 50%); the sign is right in 20, 20 and 20 of 20 (mark 80%). That passes. Scored again afterwards, with each polar cell's own permittivity: 20 changes are off by 24%, 26% and 26% of their mean size; the sign is right in 20, 19 and 20 of 20.", "1/ε with doping or alloying, in rutile, perovskites and MgO, where Al in rutile has only a sign, in r²SCAN+rVV10, PBEsol and the LDA: 7 changes are off by 132%, 122% and 136% of their mean size (mark 50%); the sign is right in 8, 5 and 7 of 10 (mark 80%). That misses. Scored again afterwards, with each polar cell's own permittivity: 7 changes are off by 62%, 72% and 63% of their mean size; the sign is right in 8, 6 and 7 of 10.", "The permittivity in a field has no check against measurements for such oxides.", "Undoped oxides' soft modes at room temperature, in r²SCAN+rVV10, PBEsol and the LDA: 11 values are off by a mean 17%, 27% and 15%, or with signs −14%, −27% and −9% (mark 15%). That misses.", "Undoped oxides' lattice constants at room temperature, in r²SCAN+rVV10, PBEsol and the LDA: 12 values are off by a mean 0.2%, 0.3% and 1.2%, or with signs −0.2%, −0.3% and −1.2% (mark 0.5%). That passes.", "Undoped oxides' optical permittivity, which for the first method is PBEsol's on its structure, in r²SCAN+rVV10, PBEsol and the LDA: 7 values are off by a mean 15%, 16% and 15%, or with signs 15%, 16% and 15% (mark 10%). That misses.", "Undoped oxides' gaps, mostly optical ones, in HSE06, the dielectric-dependent hybrid, r²SCAN+rVV10, PBEsol and the LDA: 18 values are off by a mean 8%, 6%, 29%, 42% and 40%, or with signs −2.6%, 3.0%, −29%, −42% and −40% (mark 10%); 11 changes are off by 38%, 20%, 38%, 48% and 43% of their mean size (mark 50%); the sign is right in 10, 11, 10, 9 and 10 of 11 (mark 80%). That passes.", "Measured films of about Mg₁₃Be₃O₁₆ have a permittivity of 18 (Lee and others), nearly twice MgO's, which this method misses: r²SCAN+rVV10 gives about 9.6, against MgO's 9.5.", "A finer k-mesh moved a soft mode's force constant by up to 0.1 eV/Å² in rutile, anatase and SrTiO₃, which is about 3% of a permittivity of 100, and 30% of one of 1,000. Equivalent axes can differ by as much. Four cases were repeated whole on finer meshes, which moved their gaps by under 1%.", "In the first 63 repeats in Quantum ESPRESSO, with other potentials, PBEsol's 1/ε differed by a median 3%. Soft crystals differed more: KTaO₃'s permittivity was about 330 here and 2,500 there, and BaO's 109 and 75.", "A doped cell is one arrangement, and not an average over them. So the arrangement, and the cell's shape, can decide the sign of a change, and of a trend with the share.", "The learned potential slightly favours polar forms. Of the first 135 cells that were searched again from another seed, two ended lower, by 1 and 4 meV per formula unit. "], "static_permittivity_along_a_b_c": {"r²SCAN+rVV10": [9.96, 9.96, 9.96], "PBEsol": [10.7, 10.7, 10.7], "LDA": [9.97, 9.97, 9.97]}, "mean_static_permittivity": {"r²SCAN+rVV10": 9.96, "PBEsol": 10.7, "LDA": 9.97}, "optical_permittivity_along_a_b_c": {"PBEsol on the r²SCAN+rVV10 structure": [3.26, 3.26, 3.26], "PBEsol": [3.28, 3.28, 3.28], "LDA": [3.2, 3.2, 3.2]}, "along c (the most polarisable axis in PBEsol)": {"static_permittivity's_numerical_range": {"r²SCAN+rVV10": [9.91, 10.0], "PBEsol": [10.6, 10.8], "LDA": [9.91, 10.0]}, "permittivity_between_fields_of_±1_MV_per_cm": {"r²SCAN+rVV10": 9.96, "PBEsol": 10.7, "LDA": 9.96}, "polarisation_gained_in_each_field_uC_per_cm2": {"r²SCAN+rVV10": [0.79, 0.79], "PBEsol": [0.86, 0.86], "LDA": [0.79, 0.79]}, "energy_stored_in_each_field_J_per_cm3": {"r²SCAN+rVV10": [0.4, 0.4], "PBEsol": [0.43, 0.43], "LDA": [0.4, 0.4]}}, "soft_mode_along_a_b_c_per_cm": {"r²SCAN+rVV10": [399, 399, 399], "PBEsol": [380, 380, 380], "LDA": [397, 397, 397]}, "its_share_of_the_ions'_permittivity": {"r²SCAN+rVV10": [0.2, 0.2, 0.2], "PBEsol": [0.41, 0.41, 0.41], "LDA": [0.15, 0.15, 0.15]}, "the_cell's_lowest_and_highest_optical_vibration_per_cm": {"PBEsol": [171, 578]}, "gap_eV": {"r²SCAN+rVV10": 5.23, "PBEsol": 4.22, "LDA": 4.57, "HSE06": 6.27, "dielectric-dependent hybrid": 7.62}, "dielectric-dependent_hybrid's_share_of_exact_exchange": 0.307, "space_group": {"r²SCAN+rVV10": "Im-3m", "PBEsol": "Im-3m", "LDA": "Im-3m"}, "a_b_c_A": {"r²SCAN+rVV10": [4.192, 4.192, 4.192], "PBEsol": [4.214, 4.214, 4.214], "LDA": [4.165, 4.165, 4.165]}, "angles_deg": {"r²SCAN+rVV10": [90.0, 90.0, 90.0], "PBEsol": [90.0, 90.0, 90.0], "LDA": [90.0, 90.0, 90.0]}, "volume_per_formula_unit_A3": {"r²SCAN+rVV10": 18.41, "PBEsol": 18.71, "LDA": 18.06}, "mean_polar_shift_of_Mg_along_a_b_c_A": {"r²SCAN+rVV10": [0.0, 0.0, 0.0], "PBEsol": [0.0, 0.0, 0.0], "LDA": [0.0, 0.0, 0.0]}, "what_explains_them_in_r²SCAN+rVV10": {"by_element": {"Mg": {"mean_bond_A": 2.094, "shortest_bond_A": 2.07, "coordination": 6.0, "largest_shift_A": 0.0, "mean_PBEsol_born_charge_along_a_b_c_e": [1.98, 1.98, 1.98]}, "Zn": {"mean_bond_A": 2.122, "shortest_bond_A": 2.122, "coordination": 6.0, "largest_shift_A": 0.0, "mean_PBEsol_born_charge_along_a_b_c_e": [2.15, 2.15, 2.15]}, "O": {"largest_shift_A": 0.03, "mean_PBEsol_born_charge_along_a_b_c_e": [-1.99, -1.99, -1.99]}}, "framework's_bonds": {"ideal": 96, "lost": 0, "new": 0}, "valence_edge": {"over_the_mean_potential_at_the_oxygen_cores_eV": 121.5, "elements'_shares": {"O": 0.82, "Zn": 0.16}}, "conduction_edge": {"over_the_mean_potential_at_the_oxygen_cores_eV": 126.73, "elements'_shares": {"O": 0.48, "Mg": 0.35, "Zn": 0.16}}}, "changes": {"from": "rock-salt MgO, stress-free", "1000 over the mean static permittivity": {"r²SCAN+rVV10": -5.3, "PBEsol": -5.7, "LDA": -6.0, "methods_agree_on_the_sign": "yes"}, "the permittivity between fields of ±1 MV/cm along the most polarisable axis": {"r²SCAN+rVV10": 0.49, "PBEsol": 0.6, "LDA": 0.56, "methods_agree_on_the_sign": "yes"}, "the gap, in eV": {"r²SCAN+rVV10": -0.52, "PBEsol": -0.43, "LDA": -0.47, "HSE06": -0.39, "dielectric-dependent hybrid": -0.49, "methods_agree_on_the_sign": "yes"}}, "r²SCAN+rVV10_structure": {"cell_A": [[4.192, 4.192, 4.192], [4.192, 4.192, -4.192], [-4.192, 4.192, -4.192]], "fractional_positions": {"Mg": "0.2500 0.0000 0.7500; 0.0000 0.2500 0.2500; 0.0000 0.0000 0.0000; 0.0000 0.7501 0.7500; 0.0000 0.5000 0.4999; 0.5000 0.2500 0.7500; 0.2500 0.5000 0.2500; 0.2500 0.7500 0.5000; 0.5000 0.0000 0.5001; 0.7501 0.0000 0.2500; 0.7500 0.2500 0.5000; 0.7499 0.5000 0.7500; 0.5000 0.7499 0.2500; 0.5000 0.5000 0.0000; 0.7500 0.7500 0.0000", "Zn": "0.2500 0.2500 0.0000", "O": "0.0000 0.0000 0.5000; 0.9969 0.2500 0.7469; 0.9969 0.5031 0.0000; 0.5031 0.9969 0.0000; 0.2500 0.9969 0.2531; 0.5000 0.5000 0.5000; 0.0000 0.7500 0.2500; 0.2500 0.5031 0.7469; 0.2500 0.2500 0.5000; 0.5031 0.2500 0.2531; 0.7500 0.0000 0.7500; 0.5000 0.7500 0.7500; 0.2500 0.7500 0.0000; 0.7500 0.5000 0.2500; 0.7500 0.2500 0.0000; 0.7500 0.7500 0.5000"}}, "run_times": ["a search with the learned potential PET-MAD, 4 runs (8 to 32 atoms): 26 to 65 s each on 16 vCPUs (AMD EPYC, Intel Xeon).", "PBEsol relaxation in VASP, 4 runs (32 atoms): 36 to 102 s each on 32 vCPUs (AMD EPYC, Intel Xeon).", "PBEsol forces on displaced atoms in VASP (32 atoms): 369 s on 32 vCPUs (Intel Xeon).", "r²SCAN+rVV10 relaxation in VASP, 2 runs (32 atoms): 465 to 675 s each on 32 vCPUs (Intel Xeon).", "PBEsol permittivity and Born charges by perturbation theory in VASP, 2 runs (32 atoms): 350 to 612 s each on 32 vCPUs (Intel Xeon).", "r²SCAN+rVV10 forces on displaced atoms in VASP, 2 runs (32 atoms): 314 to 494 s each on 32 vCPUs (AMD EPYC).", "r²SCAN+rVV10 forces on a crystal that slides across the grid in VASP (32 atoms): 299 s on 16 vCPUs (AMD EPYC).", "r²SCAN+rVV10 relaxation under constant forces in VASP (32 atoms): 476 s on 32 vCPUs (Intel Xeon).", "r²SCAN+rVV10 levels on a fine mesh in VASP (32 atoms): 203 s on 32 vCPUs (Intel Xeon).", "PBEsol relaxation under constant forces in VASP (32 atoms): 117 s on 32 vCPUs (AMD EPYC).", "PBEsol levels on a fine mesh in VASP, 3 runs (32 atoms): 84 to 117 s each on 32 vCPUs (Intel Xeon).", "LDA relaxation in VASP, 2 runs (32 atoms): 37 to 108 s each on 32 vCPUs (AMD EPYC, Intel Xeon).", "LDA forces on displaced atoms in VASP (32 atoms): 158 s on 32 vCPUs (AMD EPYC).", "LDA permittivity and Born charges by perturbation theory in VASP (32 atoms): 371 s on 32 vCPUs (Intel Xeon).", "LDA relaxation under constant forces in VASP (32 atoms): 69 s on 32 vCPUs (Intel Xeon).", "LDA levels on a fine mesh in VASP (32 atoms): 119 s on 32 vCPUs (AMD EPYC).", "HSE06 single point in VASP, 4 runs (8 to 32 atoms): 93 to 349 s each on 32 vCPUs (AMD EPYC, Intel Xeon).", "dielectric-dependent hybrid single point in VASP (32 atoms): 597 s on 32 vCPUs (Intel Xeon).", "PBEsol relaxation in VASP, 4 runs (8 to 16 atoms): 9 to 29 s each on 16 vCPUs (AMD EPYC, Intel Xeon).", "PBEsol forces on displaced atoms in VASP (16 atoms): 86 s on 16 vCPUs (AMD EPYC).", "r²SCAN+rVV10 relaxation in VASP, 2 runs (8 to 16 atoms): 81 to 439 s each on 16 vCPUs (AMD EPYC, Intel Xeon).", "PBEsol permittivity and Born charges by perturbation theory in VASP (16 atoms): 111 s on 16 vCPUs (Intel Xeon).", "r²SCAN+rVV10 forces on displaced atoms in VASP (16 atoms): 383 s on 16 vCPUs (AMD EPYC).", "LDA relaxation in VASP, 2 runs (8 to 16 atoms): 22 to 36 s each on 16 vCPUs (AMD EPYC, Intel Xeon).", "LDA forces on displaced atoms in VASP (16 atoms): 42 s on 16 vCPUs (AMD EPYC).", "PBEsol levels on a fine mesh in VASP, 2 runs (8 to 16 atoms): 38 to 85 s each on 16 vCPUs (AMD EPYC, Intel Xeon)."]}